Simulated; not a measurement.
{"formula": "Ta3WRu", "space_group": "Cmcm", "property": "relaxed structure and formation energy", "method": {"name": "r²SCAN", "program": "dft", "known_error": "On alloys and other crystals with few anions or none in our tests, it missed measured formation enthalpies by 0.05 eV per atom and volumes by 1.5% on average. Its competing phases and elements may have used one too. Put on one zero, their energies agreed within 0.13 meV per atom in nine of ten, but about one magnetic run in fifty ended in another state."}, "notes": ["A learned potential took the relaxation's first steps, and DFT finished it. No distortion of lower symmetry was looked for, except any that an order of spins or orbitals brings, so the crystal may be unstable against one.", "The values with spin–orbit coupling rest on a further run, with no atom moved. All the others leave it out.", "The hull is built from a list of measured and predicted phases of these elements, in the same method. Most of those were relaxed by a learned potential and then loosely by DFT, which in a few left the potential's cell as it was.", "In our tests the cohesive energies of 22 transition metals missed by 0.4 eV per atom on average, and a compound carries its elements' errors in proportion.", "The states at the Fermi level are averaged over about 0.1 eV.", "A label such as Ta1 counts that element's sites, in the structure's order.", "The formation energy is relative to bcc Ta, bcc W and hcp Ru.", "Our list of phases has no other structure of this formula, so none was compared."], "structure": {"cell": {"a": 4.52, "b": 16.231, "c": 4.519}, "sites": [["Ta", "4c", 0, 0.055, 0.25], ["Ta", "4c", 0, 0.2503, 0.25], ["Ta", "4c", 0, 0.4461, 0.25], ["W", "4c", 0, 0.6515, 0.25], ["Ru", "4c", 0, 0.8491, 0.25]], "relaxed_in": "r²SCAN", "before_relaxation": {"source": "a calculated one from the Alexandria database", "space_group": "Cmcm", "cell": {"a": 4.543, "b": 16.294, "c": 4.548}, "sites": [["Ta", "4c", 0, 0.0545, 0.25], ["Ta", "4c", 0, 0.2502, 0.25], ["Ta", "4c", 0, 0.4464, 0.25], ["W", "4c", 0, 0.6515, 0.25], ["Ru", "4c", 0, 0.8491, 0.25]]}}, "values": {"formation_energy_eV_per_atom": -0.305, "energy_above_hull_meV_per_atom": 0, "cohesive_energy_eV_per_atom": 7.93, "band_gap_eV": 0.0, "states_at_fermi_level_per_eV_per_atom": 0.28, "unenhanced_sommerfeld_coefficient_mJ_per_K2_per_mol_of_atoms": 0.65, "density_g_per_cm3": 16.58, "volume_Å3_per_atom": 16.58, "magnetic_order": "none", "formation_energy_with_spin_orbit_eV_per_atom": -0.307, "band_gap_with_spin_orbit_eV": 0.0, "states_at_fermi_level_with_spin_orbit_per_eV_per_atom": 0.28, "dimensions_of_bonding": 3, "is_polar": false, "nearest_neighbours_Å": {"Ta–Ru": 2.74, "Ta–W": 2.75}, "neighbours": {"Ta1": "3 Ru (2 at 2.74 and 1 at 3.34 Å), 2 W at 2.75 Å and 9 Ta at 2.87 to 3.20 Å", "Ta2": "4 W at 2.77 Å, 4 Ru (2 at 2.77 and 2 at 2.78 Å) and 6 Ta (1 at 3.17, 1 at 3.18 and 4 at 3.20 Å)", "Ta3": "2 Ru at 2.75 Å, 3 W (2 at 2.76 and 1 at 3.33 Å) and 9 Ta at 2.86 to 3.20 Å", "W": "9 Ta (8 at 2.75 to 2.77 and 1 at 3.33 Å) and 5 Ru (4 at 3.20 and 1 at 3.21 Å)", "Ru": "9 Ta (8 at 2.74 to 2.78 and 1 at 3.34 Å) and 5 W (4 at 3.20 and 1 at 3.21 Å)"}, "lowest_mixture_of_other_formulas": [{"formula": "Ta4WRu", "space_group": "P4/mmm", "share_of_atoms": 0.6, "formation_energy_eV_per_atom": -0.258, "structure_is_from": "Alexandria"}, {"formula": "Ta2WRu", "space_group": "P4/mmm", "share_of_atoms": 0.4, "formation_energy_eV_per_atom": -0.327, "structure_is_from": "OQMD"}], "energy_above_that_mixture_meV_per_atom": -19}, "notes_on_the_results": {"notes": ["The relaxed crystal is itself among the listed phases, one from Alexandria.", "No lower state came from starting with parallel spins.", "Its electrons could fill whole bands, but these overlap the next by at least 1.45 eV."]}, "run_times": {"relaxation_and_ground_state": ["The learned potential PET-MAD, first guess at the structure, which DFT may not use (10 atoms): 13 s on 4 vCPUs (AMD EPYC).", "r²SCAN single point, 5 runs (10 atoms): from 6 s (224 k-points, light settings) to 32 s (512 k-points) on 4 vCPUs, summing to 68 s.", "r²SCAN relaxation, 2 runs (10 atoms): 26 s (512 k-points, 5 steps) and 42 s (224 k-points, 6 steps) on 4 vCPUs.", "r²SCAN single point with band energies (10 atoms, 280 k-points, bands at 238 k-points): 65 s on 4 vCPUs (Intel Xeon Platinum 8175M).", "r²SCAN single point with density of states (10 atoms, 189 k-points, 1,512-point k-mesh for the density of states): 14 s on 4 vCPUs (AMD EPYC 9R45).", "r²SCAN+SOC single point with density of states (10 atoms, 189 k-points, 1,512-point k-mesh for the density of states): 4 s on one H100 GPU.", "Together these used 15 vCPU-minutes and 4 s of an H100."]}}